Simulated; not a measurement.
{"formula": "CrSnF5", "space_group": "Immm", "property": "band gap", "method": {"name": "HSE06, without phonons or spin–orbit coupling, but for the values that name the coupling", "program": "dft", "known_error": "In our tests on 44 magnetic insulators of 3d metals, HSE06 missed the measured gap, mostly an edge of absorption, by 0.7 eV on average, and was usually too wide."}, "notes": ["Whether the gap is direct is judged in the zone of the magnetic cell, which is twice as large as the crystal's primitive cell and folds its bands.", "Excitations within a partly filled d shell can absorb light far below this gap.", "That is with the moments along c, and is only an estimate, since a magnet's band edges may be other states in the two methods.", "The remaining notes are on the crystal's structure and ground state.", "r²SCAN+U can choose the wrong magnetic order, or give one to a crystal that really has none."], "structure": {"cell": {"a": 3.887, "b": 6.832, "c": 8.357}, "sites": [["Cr", "2a", 0, 0, 0], ["Sn", "2c", 0.5, 0.5, 0], ["F", "2b", 0, 0.5, 0.5], ["F", "4g", 0, 0.2818, 0], ["F", "4i", 0, 0, 0.2263]], "relaxed_in": "r²SCAN+U (U = 1 eV on Cr)", "starting_structure": "a calculated one from the Alexandria database"}, "values": {"band_gap_eV": 3.76, "gap_type": "indirect", "least_direct_gap_eV": 3.81, "band_gap_with_spin_orbit_eV": 3.75, "sizes_of_the_largest_moments_within_atomic_spheres_μB": {"Cr": 2.42}}, "ground_state": {"method": "r²SCAN+U", "program": "dft", "energy_above_hull_meV_per_atom": 75, "band_gap_eV": 2.61, "band_gap_with_spin_orbit_eV": 2.6, "magnetic_order": "antiferromagnetic"}, "notes_on_the_results": {"notes": ["The gap with spin–orbit coupling is HSE06's, less the 0.01 eV that the coupling takes from the gap in r²SCAN+U on this structure."]}, "run_times": {"this_property": ["HSE06 single point with band energies (14 atoms, 45 k-points, bands at 8 k-points, spin-polarised): 25 s on 16 vCPUs (AMD EPYC)."]}}